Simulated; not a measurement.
{"formula": "Lu2SiO5", "space_group": "C2/c", "property": "point defect", "of": {"defect": "Si vacancy"}, "method": {"name": "r²SCAN supercell at one k-point, searched from several starting structures in PBEsol, corrected for its size, and set against HSE06's band edges", "program": "VASP 6.6.1, with our DFT code for the band edges and the permittivity, and pydefect 0.10.1 for the correction"}, "notes": ["Charges from +4 to −4 were calculated, in a supercell of 96 atoms whose images lie 10.2 Å apart. There, at one mean-value k-point, away from Γ, VASP relaxed 75 defect structures with PBEsol, and then, with r²SCAN, the best at each charge that the defect held. A relaxation stops, often at its first step in the second functional, once it is predicted to gain under 4 meV more in the first or 8 meV in the second, and that gain is counted. One that runs out of steps may have up to 50 meV left. The size correction (after Kumagai and Oba) uses a static permittivity of 9.4 to 12.2 by axis.", "Each charge's spin was chosen at a k-point that splits degenerate levels, and in PBEsol unless another came close there, so a higher one may be the true one. Only the nearest neighbours are listed, so longer bonds may be left out.", "The remaining notes are on the crystal's structure and ground state.", "The gap in r²SCAN is typically 20 to 30% too narrow, by our tests."], "caution": "Some of these results are doubtful; see the notes after them.", "structure": {"cell": {"a": 14.256, "b": 6.641, "c": 10.225, "beta": 122.16}, "sites": [["Lu", "8f", 0.0371, 0.2438, 0.4675], ["Lu", "8f", 0.1408, 0.1225, 0.8371], ["Si", "8f", 0.1823, 0.4076, 0.3067], ["O", "8f", 0.0177, 0.0969, 0.8976], ["O", "8f", 0.0889, 0.4918, 0.1367], ["O", "8f", 0.1203, 0.2108, 0.325], ["O", "8f", 0.2018, 0.1502, 0.6769], ["O", "8f", 0.202, 0.4281, 0.9367]], "relaxed_in": "r²SCAN", "starting_structure": "a measured one from the Crystallography Open Database"}, "values": {"stable_charges": null, "transition_levels": null, "formation_energy_with_fermi_level_at_valence_band_top_eV": null, "formation_energy_with_fermi_level_in_mid_gap_eV": null}, "ground_state": {"method": "r²SCAN", "program": "our DFT code", "energy_above_hull_meV_per_atom": 0, "magnetic_order": "none"}, "notes_on_the_results": {"notes": ["The band edges are HSE06's, by our DFT code, 6.3 eV apart. Aligned by the mean electrostatic potential, HSE06's valence-band top lies 0.91 eV below r²SCAN's, and its conduction-band bottom 0.32 eV above r²SCAN's, whose gap is 5.02 eV with the supercell's settings. Unless it is said below, a deep level stays put while those edges move, so its depth changes by that edge's shift.", "The defect's levels aren't settled, since r²SCAN puts Lu's 4f levels so high that they make much of the valence-band top, and would take a hole that belongs elsewhere.", "What follows is what came out all the same, and none of it is settled. As the Fermi level rises through the gap, the defect's charge goes from +3 to +2, then +1, then 0, then −1, then −2, then −3, then −4. (+3/+2) lies 0.51 eV above the valence-band top and 5.74 eV below the conduction-band bottom. (+2/+1) lies 1.31 eV above the valence-band top and 4.94 eV below the conduction-band bottom. (+1/0) lies 2.08 eV above the valence-band top and 4.17 eV below the conduction-band bottom. (0/−1) lies 2.39 eV above the valence-band top and 3.86 eV below the conduction-band bottom. (−1/−2) lies 2.66 eV above the valence-band top and 3.59 eV below the conduction-band bottom. (−2/−3) isn't settled: it comes out 2.93 eV above the valence-band top and 3.32 eV below the conduction-band bottom, but would move towards the trapped hole's level by as much as that one is too deep. The crossing (−2/−4) doesn't depend on that, and lies 3.21 eV above the valence-band top. (−3/−4) lies 3.48 eV above the valence-band top and 2.77 eV below the conduction-band bottom: its hole traps itself on a single O (one with 3 Lu neighbours). That comes from the closed shell's own orbital, counted from the band edge, which avoids the self-interaction that spreads such a carrier. This level moves with that edge, so HSE06's shift is no part of its depth.", "At a charge of −4, its 4 nearest O (at first 1.62 to 1.64 Å away) move by 0.2 to 0.5 Å outwards. At a charge of −2, one O atom nearby moves 1.1 Å, and then has 1 O at 1.47 Å, while one other O atom moves 0.6 Å. At a charge of −1, with one unpaired electron and 85% of the atoms' spin on three O, one O atom nearby moves 1.2 Å, and then has 1 O at 1.39 Å, while one other O atom moves 0.7 Å. At a charge of 0, with two unpaired electrons and 82% of the atoms' spin on three O, one O atom nearby moves 1.0 Å, and then has 1 O at 1.34 Å, while one other O atom moves 0.9 Å. At a charge of +1, with one unpaired electron and 75% of the atoms' spin on two O, one O atom nearby moves 1.7 Å, and then has 1 O at 1.46 Å, while one other O atom moves 1.1 Å, and 4 atoms have between them formed 2 O–O bonds of 1.37 to 1.46 Å. At a charge of −3 the defect has the trapped hole. 72% of its orbital is on one O, with 6% on another O nearby. The first O's 3 bonds to Lu, of 2.14 to 2.18 Å, lengthen by between 0.11 and 0.24 Å. The O moves 0.23 Å relative to those neighbours.", "Formation energy, not settled: 4.43 eV with the Fermi level in mid-gap (1.93 eV at the valence-band top and −7.72 eV at the conduction-band bottom), under the conditions of growth that favour the defect most, with a chemical potential, counted from the element at 0 K, of −7.46 eV for Si, in equilibrium with O₂ gas at 1000 K and 1 bar and solid Lu₂O₃ from the Materials Project. Under the conditions that favour it least, it costs 7.46 eV more. Where the energy is below zero, the defect would form until it had moved the Fermi level.", "At a charge of −3 the defect can capture an electron from the conduction-band bottom, which frees 2.77 eV. Its luminescence isn't settled, since its levels aren't, so these numbers are only for information. The atoms then move, by 4.6 amu^½ Å in mass-weighted distance, and give 1.35 eV to phonons, so the emission peaks at 1.42 eV. Of that relaxation, 0.36 eV is the correction for the cell's size, mostly for the ions' polarisation beyond it. The motion and its forces are only those within the cell. By the forces that set off that motion, the phonons' mean energy is 47 meV, and so the Huang–Rhys factor is 28. That makes the band 0.59 eV wide at half its height in the cold, and 0.70 eV at 300 K. The two states' parabolas cross 0.38 eV up, which is the classical barrier to capture without light. Any error in HSE06's gap passes into these energies.", "At a charge of +4 at least one starting structure didn't settle, or rearranged the whole cell, and is left out. At a charge of −2 or above, the vacancy's holes can bond the anions around it in many ways. So further starting structures brought those anions together, or moved one towards the empty site. The most promising new structures, if any, were also relaxed in r²SCAN, and count where it finds them clearly lower. A still lower one isn't ruled out.", "The remaining notes are on the crystal's structure and ground state.", "An estimate puts this formula's other structure higher. It rests on a stored DFT result in our DFT code's r²SCAN."], "on_the_method": {"known_error": "This sort of defect wasn't checked systematically, but donors' levels deeper than 0.1 eV were 0.4 eV from measured ones on average, and anion vacancies' 0.6 eV; formation energies were 0.5 eV off for Schottky and Frenkel pairs, nearly all in halides, and a like calculation of neutral oxygen vacancies was 0.8 eV off."}}, "run_times": {"this_property": ["Our DFT code, r²SCAN single point (32 atoms, 30 k-points): 24 s on 4 vCPUs (AMD EPYC).", "Our DFT code, HSE06 single point (32 atoms, 16 k-points): 1.9 min on 16 vCPUs (AMD EPYC).", "Our DFT code, r²SCAN single point with band energies (32 atoms, 60 k-points, bands at 4 k-points): 16 s on 16 vCPUs (AMD EPYC).", "Our DFT code, r²SCAN DFPT Γ-point phonons, permittivity and Born charges with their ground state (32 atoms, 30 k-points, further k-points of its own for the field's response): 1.9 min on 16 vCPUs (AMD EPYC).", "pydefect, finite-size charge corrections, 74 runs: 2 to 8 s each on 4 vCPUs, summing to 3.1 min.", "Its runs, timed or not, include those on the perfect crystal, and any on an element, but not those behind its hull of competing phases."]}}